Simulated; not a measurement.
{"formula": "La2AuAlSe5", "space_group": "Cmc2_1", "property": "Mössbauer parameters", "of": {"nucleus": "197Au"}, "method": {"name": "r²SCAN+rVV10", "program": "dft", "known_error": "Those of linear gold(I) were 11 to 38% too small, and those of square-planar gold(III) up to 1.9 mm/s off, most of all where the measured one is near zero."}, "notes": ["Spin–orbit coupling is left out, which can move the gradients at and beside Au. In our tests it moved some heavy elements' by next to nothing, and Bi's in Bi₂Se₃ by over half.", "The remaining notes are on the crystal's structure and ground state.", "The gap in r²SCAN+rVV10 is typically 20 to 30% too narrow, by our tests."], "values": {"sites": {"Au": {"isomer_shift_mm_per_s": null, "quadrupole_splitting_mm_per_s": 3.9, "Vzz_1e21_V_per_m2": 36.2, "asymmetry": 0.31, "Vzz_axis": "at 88° to its shortest bond (to Se)"}}}, "structure": {"cell": {"a": 4.195, "b": 18.317, "c": 11.651}, "sites": [["La", "4a", 0, 0.1166, 0], ["La", "4a", 0, 0.1137, 0.3838], ["Au", "4a", 0, 0.2492, 0.5919], ["Al", "4a", 0, 0.4095, 0.2142], ["Se", "4a", 0, 0.0371, 0.6354], ["Se", "4a", 0, 0.307, 0.3454], ["Se", "4a", 0, 0.3215, 0.0412], ["Se", "4a", 0, 0.3683, 0.6924], ["Se", "4a", 0, 0.4897, 0.3945]], "relaxed_in": "r²SCAN+rVV10", "starting_structure": "a calculated one from the Alexandria database"}, "ground_state": {"method": "r²SCAN+rVV10", "program": "dft", "energy_above_hull_meV_per_atom": 80, "magnetic_order": "none"}, "notes_on_the_results": {"notes": ["The parameters are for atoms at rest. Velocities are for the γ ray of 77.3 keV. The splitting has the sign of eQVzz, for the ground level's tabulated quadrupole moment Q of +547 mb (Stone, IAEA, INDC(NDS)-0833, 2021).", "At Au the isomer shift comes out as +0.10 mm/s.", "By Löwdin's projections in the DFT code, Au's d orbitals hold 9.71 electrons, and dxy + dx²−y² − (dxz + dyz)/2 − dz² is −0.07, with z along the axis of Vzz. These counts move charge from anions to cations, so they compare only between sites with like neighbours, and to about 0.03 electron. A positive imbalance makes Vzz more positive, but uneven p orbitals, which aren't counted, often outweigh it.", "The isomer shift is against a source in Pt, from the density at the nucleus by a straight line that is fitted to the measured shifts of 12 sites. It misses those by nearly a fifth of their range, so the shift isn't given as a value."]}, "run_times": {"this_property": ["r²SCAN+rVV10 single point with electric field gradients (18 atoms, 80 k-points): 75 s on 4 vCPUs (Intel Xeon).", "r²SCAN+rVV10 single point (18 atoms, 80 k-points): 28 s on 16 vCPUs (AMD EPYC).", "Together these used 12 vCPU-minutes."]}}